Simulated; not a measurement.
{"formula": "TiNi", "space_group": "Cmcm", "property": "electron–phonon coupling and superconductivity", "method": {"name": "An attempt at harmonic phonons and their coupling to the electrons by linear response in r²SCAN, without spin–orbit coupling", "program": "dft", "known_error": "In our tests, several metals that have been made had an imaginary phonon in PBEsol, and of the 48 that didn't, three had one in r²SCAN."}, "values": {"electron_phonon_coupling_lambda": null, "superconducting_temperature_K": null}, "structure": {"cell": {"a": 2.903, "b": 9.371, "c": 3.976}, "sites": [["Ti", "4c", 0, 0.1422, 0.25], ["Ni", "4c", 0, 0.4147, 0.25]], "relaxed_in": "r²SCAN", "starting_structure": "a measured one from the Crystallography Open Database"}, "ground_state": {"method": "r²SCAN", "program": "dft", "energy_above_hull_meV_per_atom": 0, "magnetic_order": "none"}, "notes_on_the_results": {"notes": ["No value is given. In r²SCAN it has an imaginary harmonic phonon, of 1.0i meV at q = (0, 1, 0) in the reciprocal axes of the cell that is given, which is small enough to be an error of the meshes or the functional. In that phonon, Ni has 56% of the atoms' mean square displacement and Ti 44%. That displacement is 100% along a. Of the mean square motion between Ni and its nearest neighbours (Ti and Ni), 1% is along the bonds and the rest across them. There were 2 runs, in which the phonons' mesh, the k-points and the Fermi surface's mesh stood for supercells of the following widths. At 12, 36 and 95 Å, a calculated phonon was imaginary, at 1.0i meV. At 12, 48 and 95 Å, the same happened.", "The remaining notes are on the crystal's structure and ground state.", "The crystal's relaxation began in space group P2_1/m with 4 atoms in the primitive cell, and ended within 0.03 Å of the higher symmetry of space group Cmcm."]}, "run_times": {"this_property": ["r²SCAN single point (4 atoms, 162 k-points): 3 s on 4 vCPUs (Intel Xeon 6975P-C).", "r²SCAN relaxation, 2 runs (4 atoms, 3 steps): 9 s (756 k-points) and 24 s (3,840 k-points) on 4 vCPUs.", "r²SCAN DFPT electron–phonon coupling with its ground state, Boltzmann resistivity and Eliashberg equations, completed despite an imaginary phonon, 2 runs (4 atoms, 36-point q-mesh, 18,432-point fine k- and q-mesh): 6.7 min (972 k-points) and 7.4 min (2,304 k-points) on 60 vCPUs (Intel Xeon).", "Together these used 14 vCPU-hours."]}}